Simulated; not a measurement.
{"formula": "Cs3La2DyTe6", "space_group": "C2/m", "property": "Bader charges", "method": {"name": "r²SCAN+rVV10, with Bader's analysis of the density", "program": "our DFT code", "known_error": "In our tests on ten compounds of lanthanides with 4f in the core, our DFT code's charge on the lanthanide was 0.03 to 0.08 e higher than VASP's, and no other element's differed by more."}, "notes": ["A Bader charge is not an oxidation state: in a salt it's usually smaller, and in an alloy it also counts how the atoms share the space.", "Our own script averages the atoms' charges, and gives any maximum of the density on a bond between two like atoms of a non-metal or metalloid to those atoms.", "The values leave out spin–orbit coupling.", "The remaining notes are on the crystal's structure and ground state.", "Dy is calculated as trivalent, with its 4f electrons held in the core, so their moment and levels are left out. Its PAW file is pslibrary's, regenerated with an added f projector that was set by agreement with VASP.", "The gap in r²SCAN+rVV10 is typically 20 to 30% too narrow, by our tests.", "With spin–orbit coupling a gap in r²SCAN+rVV10 is usually too narrow, so it needn't be nearer the real one than the gap without.", "The ground state's values with spin–orbit coupling are our DFT code's without it, plus the changes that VASP finds in r²SCAN, since our DFT code can't add it with our PAW files that hold 4f electrons in the core."], "caution": "The crystal's structure or ground state is in some doubt; see the notes after the results.", "structure": {"cell": {"a": 8.053, "b": 13.947, "c": 9.255, "beta": 106.87}, "sites": [["Cs", "2a", 0, 0, 0], ["Cs", "4g", 0, 0.3295, 0], ["La", "4h", 0, 0.1662, 0.5], ["Dy", "2d", 0, 0.5, 0.5], ["Te", "4i", 0.2445, 0, 0.6973], ["Te", "8j", 0.2258, 0.3392, 0.6954]], "relaxed_in": "r²SCAN+rVV10", "starting_structure": "a calculated one from the Alexandria database"}, "values": {"mean_charges_e": {"Cs": 0.76, "La": 1.76, "Dy": 1.81, "Te": -1.27}, "mean_basin_volumes_Å3": {"Cs": 40.8, "La": 23.9, "Dy": 18.4, "Te": 51.3}}, "ground_state": {"method": "r²SCAN+rVV10", "program": "our DFT code", "energy_above_hull_meV_per_atom": 5, "magnetic_order_without_4f_moments": "none"}, "notes_on_the_results": {"notes": ["The remaining notes are on the crystal's structure and ground state.", "The ground state's band edges weren't searched for again with spin–orbit coupling, so its gap with that may be too wide."]}, "run_times": {"this_property": ["Our DFT code, r²SCAN+rVV10 single point with Bader charges (12 atoms, 100 k-points): 23 s on 16 vCPUs (Intel Xeon)."]}}